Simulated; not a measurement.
{"formula": "ZnCo4O8", "space_group": "C2/m", "property": "phonon spectrum", "method": {"name": "harmonic phonons by finite displacements in r²SCAN+U", "program": "The DFT code for the forces and phonopy 4.13 for the interpolation, with our own scripts for the force constants and sums", "known_error": "Our tests against measurement had no spectrum whose electrons changed their state."}, "notes": ["Wavevectors q are in the reciprocal axes of the conventional cell.", "The remaining notes are on the crystal's structure and ground state.", "In our tests on oxides, the gap in r²SCAN with a U missed measured ones by 0.5 eV on average, and was about as often too wide as too narrow.", "r²SCAN+U can choose the wrong magnetic order, or give one to a crystal that really has none.", "With a U, an order of the d orbitals can distort a crystal far more than it really does."], "caution": "Some of these results are doubtful; see the notes after them.", "values": {"has_imaginary_modes": null, "highest_frequency_cm-1": null, "mean_frequency_cm-1": null, "zero_point_energy_meV_per_atom": null, "vibrational_entropy_J_per_K_mol_atoms": null, "isochoric_heat_capacity_J_per_K_mol_atoms": null}, "structure": {"cell": {"a": 9.703, "b": 5.598, "c": 5.787, "beta": 122.82}, "sites": [["Zn", "2a", 0, 0, 0], ["Co", "2c", 0, 0, 0.5], ["Co", "2d", 0, 0.5, 0.5], ["Co", "4f", 0.25, 0.25, 0.5], ["O", "4i", 0.2317, 0, 0.6914], ["O", "4i", 0.2634, 0, 0.2953], ["O", "8j", 0.0216, 0.2446, 0.2958]], "relaxed_in": "r²SCAN+U (U = 2.3 eV on Co)", "starting_structure": "a calculated one from the Alexandria database"}, "ground_state": {"method": "r²SCAN+U", "program": "dft", "energy_above_hull_meV_per_atom": 152, "magnetic_order": "antiferromagnetic"}, "notes_on_the_results": {"notes": ["Those differ slightly, which adds to the error of any difference between the runs, and can by itself fail a check.", "The spectrum isn't settled, since shifts of the atoms by about 0.003 Å changed the energy or the moments by more than harmonic forces allow.", "So the following numbers, which the forces give all the same, don't count as values. They may be far off, and show neither that the crystal is stable nor that it would distort. They were found by frozen waves at 8 distinct wavevectors, interpolated by phonopy from a superlattice that is at least 11 Å across. Its magnetic state has less symmetry than its space group, as has any distortion that comes with it, which can split modes, and where it makes two kinds of one named point, the softer is listed. The lowest mode is 41 cm⁻¹ at q = (0, 0, 1/2).", "At Γ the optical modes are at 86, 108, 226, 250, 258, 259, 293, 299, 308, 366, 371, 412, 418, 441, 446, 449, 466, 490, 505, 510, 527, 529, 552, 553, 559, 571, 574, 581 (×2), 605, 609, 612, 620, 621, 624 and 641 cm⁻¹. That is without the field of a longitudinal wave, with which the highest is 684 cm⁻¹. The whole spectrum's top is 697 cm⁻¹.", "On the zone's boundary, where a wave doubles the cell, the lowest mode at each point is 41 cm⁻¹ at q = (0, 0, 1/2), 78 cm⁻¹ at q = (1, 0, 1/2), 79 cm⁻¹ at q = (1, 0, 0), 80 cm⁻¹ at q = (1/2, 1/2, 1/2) and 82 cm⁻¹ at q = (1/2, 1/2, 0). The softest has 65% of its kinetic energy on Co and 35% on O, and moves the atoms mostly along b.", "The sums over the zone give a mean frequency of 427 cm⁻¹, a zero-point energy of 79.3 meV per atom, and at 298 K an entropy of 14.6 and a heat capacity of 17.4 J/(K·mol of atoms).", "The remaining notes are on the crystal's structure and ground state.", "The crystal's relaxation began in space group R-3m with 13 atoms in the primitive cell, and didn't keep that symmetry.", "Learned potentials relaxed some other structures of this formula and put them higher, and DFT didn't calculate them, so one may still be lower."]}, "run_times": {"this_property": ["r²SCAN+U single point, 201 runs (spin-polarised): from 74 s (13 atoms, 6×6×6 k-mesh) to 18 min (26 atoms, 108 k-points) on 16 vCPUs, summing to 25 h.", "r²SCAN+U single point, 4 runs (26 atoms, 108 k-points, spin-polarised): 40 to 69 min each on 16 vCPUs (Intel Xeon), summing to 3.6 h.", "PBEsol+U single point, 4 runs (13 atoms, spin-polarised): from 10 s (48 k-points, light settings) to 22 s (4×4×4 k-mesh) on 4 vCPUs (Intel Xeon), summing to 67 s.", "PBEsol+U single point, 2 runs (13 atoms, spin-polarised): 26 s (7×7×7 k-mesh) and 37 s (384 k-points) on 16 vCPUs (Intel Xeon).", "PBEsol+U search for the lowest filling of the orbitals, 2 runs (13 atoms, 3×3×3 k-mesh, spin-polarised, light settings): 12 s to 3.8 min each on 4 vCPUs (Intel Xeon).", "PBEsol+U relaxation (13 atoms, 150 k-points, spin-polarised, 7 steps): 54 s on 16 vCPUs (Intel Xeon).", "PBEsol+U single point with band energies, 3 runs (13 atoms, 7×7×7 k-mesh, spin-polarised): from 14 s (bands at 30 k-points) to 48 s (bands at 485 k-points) on 16 vCPUs, summing to 97 s.", "PBEsol+U DFPT permittivity and Born charges with their ground state (13 atoms, 210 k-points, further k-points of its own for the field's response, spin-polarised): 4.5 min on 16 vCPUs (Intel Xeon).", "phonopy, phonon spectrum and thermal properties from given force constants (13 atoms): 9 s on 4 vCPUs (AMD EPYC).", "Together these used 459 vCPU-hours."]}}